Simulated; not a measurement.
{"case": "Ga in place of Si at the interface of SiO₂ on 4H-SiC(0001)", "method": "The results below are calculated by density functional theory, and not measured. Each follows the name of its functional. The learned potential PET-MAD relaxed 134 starting structures. From its lowest and displacements of the best, r²SCAN in our DFT code (PAW, 500 eV, Gaussian smearing of 0.1 eV) relaxed 29 to 0.02 eV/Å on a shifted 3×3 k-mesh, and gave the listed sites' values on 6×6. The slab has a dipole correction. Its two ends are held, at the distance that PET-MAD's relaxation or else the clean cell gave, unless r²SCAN's stress across it was over 0.3 GPa and so reset that. HSE06, also in our DFT code, ran on the whole cell at r²SCAN's structures. Its value is its difference from r²SCAN on 3×3, added to r²SCAN's. Taking that on 2×2 instead moves the energies and shifts that are given by up to 0.02 eV. For the lower density, only each region's lowest site, and any undistorted rival of a distorted one, were relaxed again by r²SCAN in a wider cell, with spin where they had it and values on 3×3. The meshes leave a change of under about 0.03 eV between the densities unresolved. A site has spin only where a moment is given. Nothing has spin–orbit coupling.", "check_against_measurements": "This method failed its check against measurements: at Si/SiO₂, r²SCAN missed six segregation energies from silicon's interior by 0.46 eV (root mean square), binding all five donors and acceptors 0.4 to 0.5 eV too weakly, and HSE06 did no better. Four energies that involve the oxide's interior put the dopant 2.5 to 4.6 eV too high there, and five potential steps missed measured changes in the band offset, mostly at unknown densities of dopant, by 1.06 eV, against 0.64 eV for guessing no change. No measurement tested the offsets themselves, which site is lowest, or any interface but SiO₂ on Si and on SiC.", "numerical_checks": "In 13 cases at insulators, r²SCAN single points in VASP came within 0.06 eV of our DFT code's for one segregation energy each and any shift, and a finer k-mesh moved those by up to 0.03 eV. A longer search found one lower site for that energy, of N by 0.18 eV, and a form of Se in Si that only a dense sheet can take.", "limits": "This is one ordered interface at 0 K, with one dopant atom in each cell. It has no steps, dislocations, vacancies, clusters or second phases, which can dominate a real sample, and nothing tests whether so much of the dopant would dissolve.", "interface": "Calculated figures here are r²SCAN's, unless another method is named. The slab has 24 Å of 4H-SiC(0001), at r²SCAN's lattice constant (a = 3.077 Å), under 14 Å of SiO₂. This is its Si face, with no excess carbon. Its top bilayer is turned against the next, so the outer C plane is on a hexagonal site. The oxide strains that face, and stretches some Si–C bonds to 1.95 Å, against 1.89 in the crystal. The crystal is polar, and the clean slab has no carriers to screen that, so an electron's energy in it rises by 0.20 eV/nm towards the oxide. A dopant's carriers can screen this field, which then adds to its shift. The oxide is one small network of SiO₄ tetrahedra, of about 2.3 g/cm³ on average, which stands in for the glass but repeats with the cell. The middle of its widest cage is about 3.1 Å from the nearest atom. No bond dangles, and hydrogen closes both outer faces. The cell has seven Si atoms that bond both to O and to the semiconductor, with which they are counted. They lie in one plane, and each has one O neighbour. It is from 192 networks that were annealed by switching bonds under a model of springs. Of the denser ones, the learned potential PET-MAD picked and annealed four of low energy, and r²SCAN's energies chose among those. A real interface has many local structures, and this is only one. It was relaxed in r²SCAN with its top free, and its outer atoms at both ends are held from then on. Two dozen coolings of 3 ps with PET-MAD, which began at 700 to 1900 K, reached no lower structure (by more than 0.015 eV, once r²SCAN had relaxed the nearest).", "definitions": "The segregation energy is that of the cell with Ga on the lowest site found at the interface, less that with it on the lowest found in one side's interior, both in place of Si. It is negative where the dopant prefers the interface, which reaches from about 3.6 Å under the boundary to 3.6 Å over it. The boundary is the height at which 4H-SiC, below, meets SiO₂. The energies in sites count from that lowest site at the interface. Every cell is neutral and has one dopant, so in an interior too the dopants form a sheet. Its carriers can pass to the other side, 1 to 2 nm away, so that reference isn't a bulk crystal's at a set Fermi level. The shift, or potential step, is the rise that the dopant gives to the bands of SiO₂ against those of 4H-SiC, from the electrostatic potential at each side's deep atoms. It wasn't tried in place of C or O or as an interstitial, where it may lie lower.", "warnings": ["Some of these results are doubtful; see the notes after them."], "dopant_density_in_1e14_per_cm2": 1.74, "segregation_energy_eV": {"from the interior of 4H-SiC": {"r2SCAN": -0.24, "HSE06": -0.25}, "from the interior of SiO₂": {"r2SCAN": null, "HSE06": null}}, "potential_step_eV": {"r2SCAN": 0.09, "HSE06": 0.09}, "lowest_site_at_the_interface": {"relaxed_in": "r2SCAN", "place": "the third atomic layer of 4H-SiC", "sort": "in place of Si", "height_over_the_boundary_A": -3.2, "neighbours": "4 C at 2.00 to 2.05 Å", "replaces_atom": 16}, "partition_energy_eV": {"inside SiO₂ less inside 4H-SiC": {"r2SCAN": null, "HSE06": null}}, "at_a_lower_density_in_r2SCAN": {"dopant_density_in_1e14_per_cm2": 0.58, "segregation_energy_eV": {"from the interior of 4H-SiC": -0.22, "from the interior of SiO₂": null}, "potential_step_eV": 0.03, "neighbours_at_the_interface": "4 C at 2.00 to 2.06 Å"}, "sites": [{"relaxed_in": "r2SCAN", "place": "the interior of 4H-SiC", "sort": "in place of Si", "height_over_the_boundary_A": -13.4, "neighbours": "4 C at 1.99 to 2.00 Å", "replaces_atom": 71, "counts_as_the_interface": false, "energy_eV": {"r2SCAN": 0.24, "HSE06": 0.25}, "raises_the_upper_ends_levels_against_the_lowers_by_eV": {"r2SCAN": -0.26}}, {"relaxed_in": "r2SCAN", "place": "the interior of 4H-SiC", "sort": "in place of Si", "height_over_the_boundary_A": -10.9, "neighbours": "4 C at 1.98 to 2.00 Å", "replaces_atom": 57, "counts_as_the_interface": false, "energy_eV": {"r2SCAN": 0.28}, "raises_the_upper_ends_levels_against_the_lowers_by_eV": {"r2SCAN": -0.19}}, {"relaxed_in": "r2SCAN", "place": "the fifth atomic layer of 4H-SiC", "sort": "in place of Si", "height_over_the_boundary_A": -5.8, "neighbours": "4 C at 1.99 to 2.00 Å", "replaces_atom": 32, "counts_as_the_interface": false, "energy_eV": {"r2SCAN": 0.26}}, {"relaxed_in": "r2SCAN", "place": "the third atomic layer of 4H-SiC", "sort": "in place of Si", "height_over_the_boundary_A": -3.3, "neighbours": "4 C at 1.98 to 2.00 Å", "replaces_atom": 17, "counts_as_the_interface": true, "energy_eV": {"r2SCAN": 0.28}, "potential_step_eV": {"r2SCAN": 0.07}}, {"relaxed_in": "r2SCAN", "place": "the third atomic layer of 4H-SiC", "sort": "in place of Si", "height_over_the_boundary_A": -3.3, "neighbours": "4 C at 2.00 to 2.01 Å", "replaces_atom": 15, "counts_as_the_interface": true, "energy_eV": {"r2SCAN": 0.23}, "potential_step_eV": {"r2SCAN": 0.07}}, {"relaxed_in": "r2SCAN", "place": "the third atomic layer of 4H-SiC", "sort": "in place of Si", "height_over_the_boundary_A": -3.2, "neighbours": "4 C at 2.00 to 2.05 Å", "replaces_atom": 16, "counts_as_the_interface": true, "energy_eV": {"r2SCAN": 0.0, "HSE06": 0.0}, "potential_step_eV": {"r2SCAN": 0.09, "HSE06": 0.09}}, {"relaxed_in": "r2SCAN", "place": "the first atomic layer of 4H-SiC", "sort": "in place of Si", "height_over_the_boundary_A": -0.6, "neighbours": "1 O at 1.86 Å and 3 C at 2.03 to 2.04 Å", "replaces_atom": 4, "counts_as_the_interface": true, "energy_eV": {"r2SCAN": 0.3}, "potential_step_eV": {"r2SCAN": 0.4}}, {"relaxed_in": "r2SCAN", "place": "the interior of SiO₂", "sort": "in place of Si", "height_over_the_boundary_A": 6.9, "neighbours": "4 O at 1.80 to 1.83 Å", "replaces_atom": 148, "moment_muB": {"r2SCAN": 0.7}, "counts_as_the_interface": false, "energy_eV": {"r2SCAN": 3.62}, "raises_the_upper_ends_levels_against_the_lowers_by_eV": {"r2SCAN": 1.27}}, {"relaxed_in": "r2SCAN", "place": "the interior of SiO₂", "sort": "in place of Si", "height_over_the_boundary_A": 8.3, "neighbours": "4 O at 1.80 to 1.81 Å", "replaces_atom": 151, "moment_muB": {"r2SCAN": 0.8}, "counts_as_the_interface": false, "energy_eV": {"r2SCAN": 3.71}, "raises_the_upper_ends_levels_against_the_lowers_by_eV": {"r2SCAN": 1.21}}], "change_in_an_electrons_potential_energy": {"about": "In r²SCAN, with the dopant on that lowest site: the median over the other atoms in slices of 4 Å, against the deep atoms of 4H-SiC.", "height_over_the_boundary_A": [-24, -22, -18, -14, -10, -6, -2, 2, 6, 10, 13], "eV": [0.0, 0.0, 0.0, 0.0, 0.0, 0.0, 0.03, 0.08, 0.09, 0.09, 0.09]}, "why_null": ["For r²SCAN's segregation energy from SiO₂, HSE06's segregation energy from SiO₂, r²SCAN's partition energy, HSE06's partition energy and the lower density's energy from SiO₂: inside SiO₂ the dopant trades charge with 4H-SiC, so that its energy there is largely that of charging the slab, and depends on its depth."], "structures": {"about": "Cartesian positions in Å, both relaxed in r²SCAN. The doped one has the lowest site at the interface, and began from PET-MAD's relaxed structure. Atoms count from 1.", "cell": [[8.1421, 0.0, 0.0], [-4.0711, 7.0513, 0.0], [0.0, 0.0, 53.0045]], "boundary_z": 31.71, "held_atoms": [127, 128, 129, 130, 131, 132, 133, 134, 135, 136, 137, 138, 139, 140, 141, 142, 143, 144, 145, 146, 147, 152, 155, 157, 167, 168, 169, 184, 185, 192, 200, 204, 209], "clean": ["Si 6.969 1.342 30.853", "Si 3.491 5.376 30.814", "Si 4.032 2.375 30.948", "Si 0.632 6.305 31.010", "Si 1.122 3.301 30.806", "Si 1.724 0.345 30.861", "Si -1.759 4.384 30.957", "C 4.659 4.025 30.287", "C 5.204 0.984 30.384", "C 1.739 4.991 30.256", "C -1.143 6.050 30.363", "C 2.331 2.001 30.229", "C -0.636 3.034 30.238", "C 4.061 7.049 30.206", "Si 4.655 4.021 28.390", "Si 5.217 0.991 28.431", "Si 1.734 5.017 28.373", "Si -1.158 6.041 28.423", "Si 2.328 2.005 28.363", "Si -0.610 3.023 28.366", "Si 4.065 7.046 28.348", "C 6.955 1.336 27.750", "C 3.482 5.356 27.740", "C 4.077 2.340 27.756", "C 0.575 6.373 27.769", "C 1.148 3.343 27.737", "C 1.749 0.322 27.743", "C -1.753 4.376 27.749", "Si 6.964 1.335 25.865", "Si 3.483 5.359 25.859", "Si 4.073 2.342 25.868", "Si 0.574 6.375 25.874", "Si 1.154 3.347 25.859", "Si 1.744 0.324 25.861", "Si -1.752 4.368 25.864", "C 2.317 6.706 25.239", "C 5.812 2.685 25.236", "C 2.902 3.680 25.236", "C 3.487 0.665 25.237", "C -0.006 4.697 25.238", "C 0.572 1.667 25.240", "C -2.916 5.702 25.230", "Si 2.319 6.708 23.346", "Si 5.811 2.682 23.345", "Si 2.903 3.685 23.345", "Si 3.486 0.665 23.345", "Si -0.005 4.697 23.346", "Si 0.575 1.671 23.347", "Si -2.914 5.702 23.342", "C 6.973 1.336 22.711", "C 3.483 5.365 22.710", "C 4.067 2.344 22.709", "C 0.576 6.373 22.709", "C 1.157 3.351 22.713", "C 1.740 0.330 22.710", "C -1.749 4.360 22.709", "Si 6.974 1.337 20.826", "Si 3.484 5.367 20.825", "Si 4.067 2.345 20.825", "Si 0.577 6.374 20.825", "Si 1.158 3.352 20.826", "Si 1.740 0.331 20.825", "Si -1.749 4.360 20.825", "C 4.648 4.024 20.198", "C 5.230 1.002 20.197", "C 1.740 5.031 20.198", "C -1.168 6.039 20.197", "C 2.322 2.009 20.198", "C -0.586 3.016 20.198", "C 4.066 7.046 20.198", "Si 4.649 4.025 18.306", "Si 5.230 1.003 18.306", "Si 1.741 5.032 18.306", "Si -1.167 6.039 18.306", "Si 2.322 2.010 18.306", "Si -0.585 3.017 18.306", "Si 4.067 7.047 18.306", "C 6.975 1.339 17.671", "C 3.486 5.368 17.671", "C 4.067 2.346 17.671", "C 0.578 6.375 17.671", "C 1.159 3.353 17.671", "C 1.741 0.331 17.671", "C -1.748 4.361 17.671", "Si 6.976 1.340 15.786", "Si 3.487 5.369 15.786", "Si 4.068 2.347 15.786", "Si 0.579 6.376 15.786", "Si 1.160 3.354 15.786", "Si 1.742 0.332 15.786", "Si -1.748 4.362 15.786", "C 2.324 6.712 15.158", "C 5.813 2.683 15.159", "C 2.905 3.690 15.159", "C 3.487 0.668 15.159", "C -0.003 4.698 15.158", "C 0.579 1.676 15.158", "C -2.911 5.705 15.159", "Si 2.325 6.714 13.267", "Si 5.814 2.684 13.267", "Si 2.906 3.692 13.267", "Si 3.488 0.670 13.267", "Si -0.002 4.699 13.267", "Si 0.580 1.677 13.267", "Si -2.910 5.706 13.267", "C 6.977 1.341 12.632", "C 3.488 5.370 12.632", "C 4.069 2.348 12.632", "C 0.580 6.378 12.632", "C 1.162 3.356 12.632", "C 1.743 0.334 12.632", "C -1.746 4.363 12.632", "Si 6.978 1.342 10.748", "Si 3.489 5.371 10.748", "Si 4.070 2.349 10.748", "Si 0.581 6.379 10.748", "Si 1.162 3.357 10.748", "Si 1.744 0.335 10.748", "Si -1.746 4.364 10.748", "C 4.652 4.028 10.119", "C 5.233 1.006 10.119", "C 1.744 5.036 10.119", "C -1.164 6.043 10.119", "C 2.326 2.014 10.119", "C -0.582 3.021 10.119", "C 4.070 7.050 10.119", "Si 4.653 4.029 8.230", "Si 5.234 1.007 8.230", "Si 1.745 5.037 8.230", "Si -1.163 6.044 8.230", "Si 2.326 2.015 8.230", "Si -0.582 3.022 8.230", "Si 0.000 0.000 8.230", "C 6.979 1.343 7.600", "C 3.489 5.372 7.600", "C 4.071 2.350 7.600", "C 0.582 6.380 7.600", "C 1.163 3.358 7.600", "C 1.745 0.336 7.600", "C -1.745 4.365 7.600", "H 6.979 1.343 6.500", "H 3.489 5.372 6.500", "H 4.071 2.350 6.500", "H 0.582 6.380 6.500", "H 1.163 3.358 6.500", "H 1.745 0.336 6.500", "H -1.745 4.365 6.500", "Si 2.563 0.728 38.638", "Si -1.927 4.699 34.192", "Si -1.188 3.222 40.634", "Si 5.130 0.750 40.092", "Si 1.075 5.121 44.798", "Si -3.069 6.797 43.094", "Si 3.057 0.269 35.656", "Si 4.075 5.127 45.480", "Si 0.881 3.168 38.466", "Si 5.266 2.321 45.052", "Si 4.109 0.319 43.062", "Si -0.133 2.640 43.527", "Si 6.067 0.109 36.012", "Si -0.469 2.518 35.672", "Si 2.620 5.672 38.613", "Si 2.238 5.508 33.497", "Si -2.927 5.690 40.315", "Si 0.506 1.630 33.084", "Si 3.608 3.040 34.085", "H 4.682 5.982 46.504", "H -0.033 5.369 45.731", "H 5.570 1.345 46.106", "O -1.750 6.455 39.523", "O 4.087 1.193 38.930", "O -1.762 4.517 32.585", "O 0.964 3.048 32.415", "O -1.464 6.823 43.211", "O 4.400 0.659 41.521", "O -0.224 3.769 39.466", "O 3.928 2.509 32.571", "O 2.598 6.550 34.653", "O 0.910 6.026 32.643", "O -2.345 4.309 40.908", "O 1.534 0.516 32.488", "O 0.241 2.743 37.068", "O 2.285 0.479 37.065", "O -1.512 2.813 44.337", "O 4.529 5.576 43.989", "O 0.378 1.120 43.651", "O 2.001 4.269 38.153", "O 3.469 5.469 32.439", "O -3.492 6.573 41.548", "O -0.336 3.011 41.977", "O 0.444 6.744 36.070", "O 4.530 3.593 45.716", "O -1.804 6.224 34.747", "O 2.324 4.043 34.214", "O -0.728 3.915 34.934", "O 4.848 3.941 34.616", "O 3.303 1.703 34.938", "O 1.051 6.228 43.601", "O 7.148 1.357 32.490", "O 2.467 5.239 45.605", "O 0.491 1.647 34.682", "O 6.319 1.827 40.148", "O 2.778 6.615 37.312", "O 4.284 1.660 43.942", "O 1.674 6.361 39.721", "O 1.541 1.866 39.154", "O 4.055 5.384 39.257", "O 6.295 1.707 35.925", "O 0.965 3.634 44.163"], "doped": ["Si 6.956 1.328 30.896", "Si 3.480 5.365 30.822", "Si 4.028 2.359 30.986", "Si 0.623 6.296 31.050", "Si 1.120 3.292 30.811", "Si 1.722 0.332 30.863", "Si -1.769 4.372 30.960", "C 4.648 4.012 30.286", "C 5.192 0.970 30.528", "C 1.729 4.985 30.256", "C -1.147 6.034 30.358", "C 2.329 1.990 30.227", "C -0.644 3.019 30.244", "C 4.053 7.042 30.212", "Si 4.633 4.012 28.389", "Ga 5.211 0.980 28.477", "Si 1.723 5.008 28.372", "Si -1.155 6.015 28.420", "Si 2.327 1.997 28.360", "Si -0.615 3.009 28.368", "Si 4.067 7.051 28.350", "C 7.040 1.346 27.704", "C 3.474 5.366 27.732", "C 4.012 2.401 27.708", "C 0.541 6.276 27.723", "C 1.144 3.332 27.728", "C 1.760 0.304 27.736", "C -1.773 4.354 27.741", "Si 6.972 1.328 25.854", "Si 3.476 5.353 25.850", "Si 4.060 2.340 25.857", "Si 0.567 6.353 25.865", "Si 1.150 3.337 25.846", "Si 1.744 0.313 25.853", "Si -1.758 4.352 25.855", "C 2.312 6.699 25.223", "C 5.806 2.673 25.219", "C 2.893 3.681 25.207", "C 3.485 0.654 25.222", "C -0.016 4.678 25.210", "C 0.580 1.656 25.210", "C -2.920 5.691 25.216", "Si 2.315 6.697 23.332", "Si 5.807 2.670 23.330", "Si 2.896 3.677 23.323", "Si 3.482 0.653 23.331", "Si -0.012 4.680 23.324", "Si 0.576 1.659 23.324", "Si -2.918 5.690 23.326", "C 6.970 1.325 22.694", "C 3.480 5.357 22.690", "C 4.062 2.333 22.692", "C 0.572 6.361 22.692", "C 1.153 3.339 22.686", "C 1.739 0.316 22.690", "C -1.756 4.347 22.689", "Si 6.971 1.327 20.808", "Si 3.482 5.357 20.806", "Si 4.063 2.334 20.807", "Si 0.574 6.363 20.807", "Si 1.155 3.341 20.804", "Si 1.738 0.319 20.806", "Si -1.753 4.349 20.805", "C 4.644 4.013 20.178", "C 5.227 0.991 20.179", "C 1.737 5.021 20.178", "C -1.170 6.027 20.178", "C 2.319 1.998 20.178", "C -0.590 3.006 20.178", "C 4.064 7.036 20.179", "Si 4.646 4.016 18.288", "Si 5.228 0.994 18.288", "Si 1.739 5.023 18.287", "Si -1.169 6.030 18.287", "Si 2.320 2.001 18.287", "Si -0.588 3.008 18.287", "Si 4.065 7.038 18.288", "C 6.973 1.330 17.653", "C 3.484 5.359 17.653", "C 4.065 2.337 17.653", "C 0.576 6.367 17.653", "C 1.157 3.344 17.653", "C 1.739 0.322 17.653", "C -1.751 4.352 17.653", "Si 6.974 1.332 15.768", "Si 3.485 5.362 15.768", "Si 4.066 2.340 15.768", "Si 0.577 6.369 15.768", "Si 1.158 3.347 15.768", "Si 1.740 0.325 15.768", "Si -1.750 4.354 15.768", "C 2.322 6.705 15.140", "C 5.811 2.676 15.141", "C 2.903 3.683 15.141", "C 3.485 0.661 15.141", "C -0.005 4.690 15.141", "C 0.577 1.668 15.141", "C -2.912 5.698 15.141", "Si 2.323 6.708 13.249", "Si 5.813 2.679 13.249", "Si 2.905 3.686 13.250", "Si 3.486 0.664 13.249", "Si -0.003 4.694 13.250", "Si 0.578 1.672 13.249", "Si -2.911 5.701 13.249", "C 6.976 1.336 12.615", "C 3.487 5.366 12.615", "C 4.068 2.344 12.615", "C 0.579 6.373 12.615", "C 1.160 3.351 12.615", "C 1.742 0.329 12.615", "C -1.748 4.358 12.615", "Si 6.977 1.340 10.730", "Si 3.488 5.369 10.730", "Si 4.069 2.347 10.730", "Si 0.580 6.376 10.730", "Si 1.161 3.354 10.730", "Si 1.743 0.332 10.730", "Si -1.746 4.362 10.730", "C 4.651 4.026 10.101", "C 5.233 1.004 10.101", "C 1.743 5.034 10.101", "C -1.165 6.041 10.101", "C 2.325 2.012 10.101", "C -0.583 3.019 10.101", "C 4.070 7.048 10.101", "Si 4.653 4.029 8.213", "Si 5.234 1.007 8.213", "Si 1.745 5.037 8.213", "Si -1.163 6.044 8.213", "Si 2.326 2.015 8.213", "Si -0.582 3.022 8.213", "Si 0.000 0.000 8.213", "C 6.979 1.343 7.583", "C 3.489 5.372 7.583", "C 4.071 2.350 7.583", "C 0.582 6.380 7.583", "C 1.163 3.358 7.583", "C 1.745 0.336 7.583", "C -1.745 4.365 7.583", "H 6.979 1.343 6.483", "H 3.489 5.372 6.483", "H 4.071 2.350 6.483", "H 0.582 6.380 6.483", "H 1.163 3.358 6.483", "H 1.745 0.336 6.483", "H -1.745 4.365 6.483", "Si 2.565 0.730 38.645", "Si -1.918 4.696 34.198", "Si -1.181 3.228 40.639", "Si 5.137 0.757 40.091", "Si 1.075 5.121 44.798", "Si -3.067 6.799 43.098", "Si 3.072 0.263 35.672", "Si 4.075 5.127 45.480", "Si 0.889 3.176 38.474", "Si 5.266 2.321 45.052", "Si 4.112 0.319 43.061", "Si -0.131 2.637 43.531", "Si 6.082 0.107 36.019", "Si -0.449 2.516 35.675", "Si 2.635 5.675 38.617", "Si 2.223 5.489 33.520", "Si -2.919 5.695 40.326", "Si 0.542 1.627 33.102", "Si 3.611 3.049 34.122", "H 4.682 5.982 46.504", "H -0.033 5.369 45.731", "H 5.570 1.345 46.106", "O -1.741 6.461 39.536", "O 4.089 1.199 38.933", "O -1.780 4.511 32.587", "O 0.989 3.045 32.422", "O -1.461 6.823 43.208", "O 4.410 0.660 41.521", "O -0.214 3.778 39.475", "O 3.891 2.550 32.598", "O 2.595 6.554 34.651", "O 0.879 5.962 32.677", "O -2.331 4.319 40.925", "O 1.558 0.507 32.491", "O 0.250 2.763 37.073", "O 2.288 0.470 37.074", "O -1.512 2.813 44.337", "O 4.529 5.576 43.989", "O 0.383 1.118 43.664", "O 2.015 4.270 38.166", "O 3.444 5.457 32.445", "O -3.493 6.580 41.553", "O -0.329 2.998 41.978", "O 0.459 6.743 36.096", "O 4.531 3.593 45.716", "O -1.781 6.220 34.754", "O 2.321 4.041 34.266", "O -0.714 3.902 34.917", "O 4.856 3.951 34.641", "O 3.328 1.701 34.963", "O 1.052 6.228 43.601", "O 7.185 1.357 32.525", "O 2.467 5.239 45.605", "O 0.529 1.644 34.701", "O 6.319 1.842 40.141", "O 2.803 6.609 37.311", "O 4.284 1.660 43.942", "O 1.687 6.372 39.717", "O 1.540 1.867 39.157", "O 4.067 5.383 39.265", "O 6.317 1.704 35.931", "O 0.965 3.634 44.163"]}, "notes_on_the_results": {"warnings": ["The doped cell has a partly filled band. So its step includes the band bending in 4H-SiC by any carriers that balance the dopant's charge, and isn't a change in the band offset.", "The cell's built-in field acts on any carriers that the dopant frees, so its values depend on the layers' thickness."]}, "run_times": ["r²SCAN relaxation in our DFT code, 31 runs (209 atoms): 86 to 930 s each on 16 vCPUs (AMD EPYC, Intel Xeon).", "search of the dopant's sites with the learned potential PET-MAD (209 atoms): 587 s on 16 vCPUs (AMD EPYC).", "r²SCAN single point in our DFT code, 20 runs (209 atoms): 37 to 363 s each on 16 vCPUs (AMD EPYC).", "r²SCAN single point in our DFT code, 5 runs (209 to 627 atoms): 201 to 671 s each on 32 vCPUs (AMD EPYC).", "HSE06 single point in our DFT code, 3 runs (209 atoms): 161 to 190 s each on 32 vCPUs (AMD EPYC).", "HSE06 single point in our DFT code, 3 runs (209 atoms): 120 to 135 s each on 16 vCPUs (AMD EPYC).", "r²SCAN relaxation in our DFT code, 3 runs (627 atoms): 175 to 704 s each on 32 vCPUs (AMD EPYC).", "r²SCAN band edges of a bulk crystal in our DFT code, 2 runs (8 atoms): 5 to 8 s each on 16 vCPUs (AMD EPYC).", "HSE06 band edges of a bulk crystal in our DFT code (8 atoms): 15 s on 16 vCPUs (AMD EPYC)."]}